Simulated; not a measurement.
{"formula": "C18H21N", "space_group": "P-1", "property": "spin–orbit splittings at the band edges", "method": {"name": "r²SCAN with spin–orbit coupling", "program": "dft", "known_error": "In our tests on 11 semiconductors with no atom heavier than tellurium, r²SCAN's split-off energies were typically 5% under the measured ones (in Carrier and Wei, arXiv:cond-mat/0403409), while its gaps are usually too narrow, and its spin splittings have had only one test against measurement (Sakano et al., arXiv:1205.3005)."}, "notes": ["The bands, and so the gap, were made self-consistent with spin–orbit coupling, with no atom moved.", "The crystal has an inversion, which with time reversal keeps every level twofold, so no band's spins are split.", "Coordinates of k are in the reciprocal axes of the conventional cell.", "The remaining notes are on the crystal's structure and ground state.", "In a crystal of molecules, the gap in r²SCAN+rVV10 was typically 35 to 45% narrower than by G₀W₀ in our tests."], "structure": {"cell": {"a": 7.198, "b": 9.683, "c": 10.53, "alpha": 113.4, "beta": 99.17, "gamma": 94.8}, "sites": [["C", "2i", 0.0168, 0.1855, 0.3837], ["C", "2i", 0.1509, 0.6462, 0.789], ["C", "2i", 0.1696, 0.912, 0.9207], ["C", "2i", 0.188, 0.8587, 0.6783], ["C", "2i", 0.184, 0.6795, 0.9492], ["C", "2i", 0.232, 0.0315, 0.773], ["C", "2i", 0.2314, 0.0602, 0.9148], ["C", "2i", 0.2286, 0.8568, 0.0354], ["C", "2i", 0.2337, 0.798, 0.7939], ["C", "2i", 0.2481, 0.8416, 0.4335], ["C", "2i", 0.2391, 0.6928, 0.3013], ["C", "2i", 0.2723, 0.1498, 0.7343], ["C", "2i", 0.2747, 0.2082, 0.0188], ["C", "2i", 0.3128, 0.2987, 0.8395], ["C", "2i", 0.2995, 0.6299, 0.5003], ["C", "2i", 0.3061, 0.8035, 0.563], ["C", "2i", 0.3148, 0.3277, 0.9801], ["C", "2i", 0.3517, 0.5941, 0.3572], ["H", "2i", 0.0125, 0.8914, 0.8936], ["H", "2i", -0.0017, 0.6194, 0.7417], ["H", "2i", 0.0593, 0.6303, 0.973], ["H", "2i", 0.1111, 0.8827, 0.4312], ["H", "2i", 0.0908, 0.6364, 0.2553], ["H", "2i", 0.1511, 0.8957, 0.1211], ["H", "2i", 0.1544, 0.5723, 0.4849], ["H", "2i", 0.2164, 0.5504, 0.7283], ["H", "2i", 0.2728, 0.1298, 0.6255], ["H", "2i", 0.2765, 0.2308, 0.1286], ["H", "2i", 0.3039, 0.6287, 0.9781], ["H", "2i", 0.296, 0.7138, 0.2195], ["H", "2i", 0.3182, 0.4725, 0.2872], ["H", "2i", 0.344, 0.3926, 0.8107], ["H", "2i", 0.3528, 0.9323, 0.4371], ["H", "2i", 0.3471, 0.4442, 0.0602], ["H", "2i", 0.381, 0.8937, 0.0818], ["H", "2i", 0.3902, 0.8134, 0.8207], ["H", "2i", 0.3949, 0.5936, 0.5683], ["H", "2i", 0.4535, 0.8578, 0.6164], ["H", "2i", 0.5051, 0.6304, 0.3739], ["N", "2i", 0.1792, 0.2221, 0.4288]], "relaxed_in": "r²SCAN+rVV10", "starting_structure": "a measured one from the Crystallography Open Database"}, "values": {"r²SCAN_gap_without_the_coupling_eV": 4.51, "r²SCAN_gap_with_the_coupling_eV": 4.51, "valence_top_at": "zone-boundary point k = (0.5, 0, −0.5)", "conduction_bottom_at": "near k = (−0.02, 0.02, 0.44)", "valence_spin_splitting_meV": 0, "valence_spin_splitting_coefficient_α_eV_Å": 0, "conduction_spin_splitting_meV": 0, "conduction_spin_splitting_coefficient_α_eV_Å": 0}, "ground_state": {"method": "r²SCAN+rVV10", "program": "dft", "energy_above_hull_meV_per_atom": 136, "magnetic_order": "none"}, "notes_on_the_results": {"notes": ["Without the coupling, neither edge is a threefold level that lies clear of the other bands, so no split-off energy is given.", "The remaining notes are on the crystal's structure and ground state.", "Its volume ends 8% smaller than in the measured structure from which it began. The calculation leaves out thermal and zero-point expansion."]}, "run_times": {"this_property": ["r²SCAN single point, 2 runs (80 atoms): 7 s (16 k-points) and 31 s (80 k-points) on 16 vCPUs (AMD EPYC).", "r²SCAN single point with band energies, 2 runs (80 atoms, 16 k-points): 11 s (bands at 30 k-points) and 26 s (bands at 77 k-points) on 16 vCPUs (AMD EPYC).", "r²SCAN+SOC single point with band energies (80 atoms, 16 k-points, with a search for the band edges over many further k-points): 20 s on 16 vCPUs (AMD EPYC).", "Together these used 25 vCPU-minutes."]}}